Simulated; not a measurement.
{"series": "TiBr3* → TiBr2* + Br*, on the clean faces of conductors", "what_changes": "the face", "about": "These values are gathered from the members' own records, and the series may have further members that aren't given here. A pair of members is compared in the methods that have both. The methods disagree on it if two put it in opposite orders, each by more than any stated margin, and it's otherwise too close to tell if one is within that margin. Signs are counted likewise. A percentage is null where the mean size is within the margin. Agreement between methods doesn't show that they're right.", "quantities": [{"quantity": "the reaction's energy, in eV", "methods_and_checks": ["Plane-wave PAW DFT. rev-vdW-DF2 made the structures and vibrations, from starts that learned potentials proposed, and r²SCAN+rVV10, optB88-vdW and RPBE are single points on those structures. optB88-vdW is close kin to rev-vdW-DF2, so their agreement shows little, and RPBE has no dispersion, so it binds large fragments too weakly. A star marks what is adsorbed. Each fragment is alone in its cell on a clean face, where a film that grows is crowded and rough. Energies are electronic, with no zero-point energy unless they say so. Against 9 binding energies of H, O and small molecules on Ru, Rh and Ir, derived from measurements, the mean absolute error was 0.33 eV (29% of the mean size) in rev-vdW-DF2, 0.49 (43%) in r²SCAN+rVV10, 0.33 (29%) in optB88-vdW and 0.29 (25%) in RPBE. In rev-vdW-DF2, all of them were too strong. RPBE's error is mostly that of NH₃ and two alkanes, which it binds too weakly or not at all. In rev-vdW-DF2, 7 differences between them of over 0.2 eV (0.61 on average) were 25% off, and 100% had the right sign. So rev-vdW-DF2 missed our pass mark (0.2 eV and 25%, with differences under 50% off and 85% right in sign). Trends between faces are barely tested. No measured case had a halogen, a precursor or a large ligand, or was on Mo or a compound. In all 26 whole reactions that were checked against tabulated enthalpies (of metal halides, carbonyls and RuO₄), all four methods put the way from the gaseous precursor to the film too far uphill, by a mean 1.6 to 1.9 eV a molecule (47% to 57% of the mean size). Their spread doesn't show this error, and how it's shared among the steps is unknown."], "members": [{"member": "Al₃Ti(110)", "note": "TiBr3* has a moment in r²SCAN+rVV10 that differs from rev-vdW-DF2's by over 2 μB, so that energy may include the slab's own magnetism. TiBr3* had the program's warning on its electronic state: unconfirmed state.", "rev-vdW-DF2": 0.2, "r²SCAN+rVV10": 0.2, "optB88-vdW": 0.2, "RPBE": 0.09}, {"member": "C49-TiSi₂(021)", "note": "TiBr3* moves an atom of the slab by 1.33 Å, so it doesn't simply lie on the face as that was cut.", "rev-vdW-DF2": -0.2, "r²SCAN+rVV10": -0.24, "optB88-vdW": -0.06, "RPBE": -0.42}, {"member": "C54-TiSi₂(111)", "rev-vdW-DF2": -0.04, "r²SCAN+rVV10": -0.09, "optB88-vdW": -0.06, "RPBE": -0.25}, {"member": "C54-TiSi₂(131)", "rev-vdW-DF2": -0.2, "r²SCAN+rVV10": -0.15, "optB88-vdW": -0.21, "RPBE": -0.21}, {"member": "TiN(100)", "rev-vdW-DF2": 0.47, "r²SCAN+rVV10": 0.48, "optB88-vdW": 0.43, "RPBE": 0.34}, {"member": "TiSi(210)", "rev-vdW-DF2": 0.45, "r²SCAN+rVV10": 0.52, "optB88-vdW": 0.43, "RPBE": 0.29}, {"member": "γ-TiAl(110)", "note": "TiBr3* has a moment, but r²SCAN+rVV10 would make the whole slab a magnet. So that method ran without spin, and its energy includes rev-vdW-DF2's change with spin, of -0.00 eV. TiBr3* has a moment in RPBE that differs from rev-vdW-DF2's by over 2 μB, so that energy may include the slab's own magnetism. TiBr2* has a moment, but r²SCAN+rVV10 would make the whole slab a magnet. So that method ran without spin, and its energy includes rev-vdW-DF2's change with spin, of -0.02 eV. TiBr2* has a moment in RPBE that differs from rev-vdW-DF2's by over 2 μB, so that energy may include the slab's own magnetism.", "rev-vdW-DF2": 0.26, "r²SCAN+rVV10": 0.3, "optB88-vdW": 0.25, "RPBE": 0.16}], "agreement": {"margin": 0.05, "all methods but RPBE": {"on_each_member's_sign": {"agree": 6, "disagree": 0, "too_close_to_tell": 1}, "on_each_pair's_order": {"agree": 17, "disagree": 1, "too_close_to_tell": 3}}, "all methods": {"on_each_member's_sign": {"agree": 6, "disagree": 0, "too_close_to_tell": 1}, "on_each_pair's_order": {"agree": 16, "disagree": 1, "too_close_to_tell": 4}}, "r²SCAN+rVV10 against rev-vdW-DF2": {"on_each_member's_sign": {"agree": 6, "disagree": 0, "too_close_to_tell": 1}, "on_each_pair's_order": {"agree": 19, "disagree": 0, "too_close_to_tell": 2}, "mean_difference": 0.0114, "mean_absolute_difference_as_percent_of_the_mean_size": 14.3, "mean_absolute_difference_in_changes_between_members_as_percent_of_their_mean_size": 16.1}, "optB88-vdW against rev-vdW-DF2": {"on_each_member's_sign": {"agree": 6, "disagree": 0, "too_close_to_tell": 1}, "on_each_pair's_order": {"agree": 17, "disagree": 0, "too_close_to_tell": 4}, "mean_difference": 0.00571, "mean_absolute_difference_as_percent_of_the_mean_size": 13.2, "mean_absolute_difference_in_changes_between_members_as_percent_of_their_mean_size": 16.3}, "RPBE against rev-vdW-DF2": {"on_each_member's_sign": {"agree": 6, "disagree": 0, "too_close_to_tell": 1}, "on_each_pair's_order": {"agree": 18, "disagree": 0, "too_close_to_tell": 3}, "mean_difference": -0.134, "mean_absolute_difference_as_percent_of_the_mean_size": 51.6, "mean_absolute_difference_in_changes_between_members_as_percent_of_their_mean_size": 24.9}}}, {"quantity": "the barrier, as the rise from the reactants to the highest of them, the top and the products, in eV", "methods_and_checks": ["Plane-wave PAW DFT. rev-vdW-DF2 made the structures and vibrations, from starts that learned potentials proposed, and r²SCAN+rVV10, optB88-vdW and RPBE are single points on those structures. optB88-vdW is close kin to rev-vdW-DF2, so their agreement shows little, and RPBE has no dispersion, so it binds large fragments too weakly. A star marks what is adsorbed. Each fragment is alone in its cell on a clean face, where a film that grows is crowded and rough. Energies are electronic, with no zero-point energy unless they say so. Against 15 barriers of small molecules on Ru, Rh, Ir and NiAl, derived from measurements (three are those of functionals that match molecular beams, one of them RPBE), the mean absolute error was 0.41 eV (46% of the mean size) in rev-vdW-DF2, 0.50 (55%) in r²SCAN+rVV10, 0.35 (39%) in optB88-vdW and 0.16 (18%) in RPBE. On average rev-vdW-DF2 put the 7 from the gas 0.56 eV (77%) too low, the 5 splittings on the surface 0.29 eV (31%) too low and the 3 recombinations 0.28 eV (22%) too high. In rev-vdW-DF2, 29 differences between them of over 0.2 eV (0.87 on average) were 58% off, and 86% had the right sign. So rev-vdW-DF2 missed our pass mark (0.2 eV and 25%, with differences under 50% off and 85% right in sign). RPBE met it. Trends between faces are barely tested. No measured case had a halogen, a precursor or a large ligand, or was on Mo or a silicide. In all 26 whole reactions that were checked against tabulated enthalpies (of metal halides, carbonyls and RuO₄), all four methods put the way from the gaseous precursor to the film too far uphill, by a mean 1.6 to 1.9 eV a molecule (47% to 57% of the mean size). Their spread doesn't show this error, and how it's shared among the steps is unknown."], "members": [{"member": "Al₃Ti(110)", "note": "In DFT a rough band between a minimum of the reactants and one of the products showed no saddle above both, so the top is the highest minimum on it. TiBr3* has a moment in r²SCAN+rVV10 that differs from rev-vdW-DF2's by over 2 μB, so that energy may include the slab's own magnetism. TiBr3* had the program's warning on its electronic state: unconfirmed state.", "rev-vdW-DF2": 0.27, "r²SCAN+rVV10": 0.26, "optB88-vdW": 0.26, "RPBE": 0.21}, {"member": "C49-TiSi₂(021)", "note": "TiBr3* moves an atom of the slab by 1.33 Å, so it doesn't simply lie on the face as that was cut.", "rev-vdW-DF2": 0.49, "r²SCAN+rVV10": 0.59, "optB88-vdW": 0.59, "RPBE": 0.17}, {"member": "C54-TiSi₂(111)", "rev-vdW-DF2": 0.14, "r²SCAN+rVV10": 0.12, "optB88-vdW": 0.08, "RPBE": 0.0}, {"member": "C54-TiSi₂(131)", "rev-vdW-DF2": 0.49, "r²SCAN+rVV10": 0.56, "optB88-vdW": 0.54, "RPBE": 0.62}, {"member": "TiN(100)", "rev-vdW-DF2": 0.73, "r²SCAN+rVV10": 0.75, "optB88-vdW": 0.69, "RPBE": 0.72}, {"member": "TiSi(210)", "rev-vdW-DF2": 0.48, "r²SCAN+rVV10": 0.59, "optB88-vdW": 0.5, "RPBE": 0.53}, {"member": "γ-TiAl(110)", "note": "TiBr3* has a moment, but r²SCAN+rVV10 would make the whole slab a magnet. So that method ran without spin, and its energy includes rev-vdW-DF2's change with spin, of -0.00 eV. TiBr3* has a moment in RPBE that differs from rev-vdW-DF2's by over 2 μB, so that energy may include the slab's own magnetism. TiBr2* has a moment, but r²SCAN+rVV10 would make the whole slab a magnet. So that method ran without spin, and its energy includes rev-vdW-DF2's change with spin, of -0.02 eV. TiBr2* has a moment in RPBE that differs from rev-vdW-DF2's by over 2 μB, so that energy may include the slab's own magnetism. The top has a moment, but r²SCAN+rVV10 would make the whole slab a magnet. So that method ran without spin, and its energy includes rev-vdW-DF2's change with spin, of -0.03 eV. The top has a moment in RPBE that differs from rev-vdW-DF2's by over 2 μB, so that energy may include the slab's own magnetism.", "rev-vdW-DF2": 0.35, "r²SCAN+rVV10": 0.4, "optB88-vdW": 0.32, "RPBE": 0.23}], "agreement": {"margin": 0.05, "all methods but RPBE": {"on_each_member's_sign": {"agree": 7, "disagree": 0}, "on_each_pair's_order": {"agree": 18, "disagree": 0, "too_close_to_tell": 3}}, "all methods": {"on_each_member's_sign": {"agree": 6, "disagree": 0, "too_close_to_tell": 1}, "on_each_pair's_order": {"agree": 15, "disagree": 2, "too_close_to_tell": 4}}, "r²SCAN+rVV10 against rev-vdW-DF2": {"on_each_member's_sign": {"agree": 7, "disagree": 0}, "on_each_pair's_order": {"agree": 18, "disagree": 0, "too_close_to_tell": 3}, "mean_difference": 0.0457, "mean_absolute_difference_as_percent_of_the_mean_size": 12.9, "mean_absolute_difference_in_changes_between_members_as_percent_of_their_mean_size": 28.1}, "optB88-vdW against rev-vdW-DF2": {"on_each_member's_sign": {"agree": 7, "disagree": 0}, "on_each_pair's_order": {"agree": 18, "disagree": 0, "too_close_to_tell": 3}, "mean_difference": 0.00429, "mean_absolute_difference_as_percent_of_the_mean_size": 10.5, "mean_absolute_difference_in_changes_between_members_as_percent_of_their_mean_size": 30.2}, "RPBE against rev-vdW-DF2": {"on_each_member's_sign": {"agree": 6, "disagree": 0, "too_close_to_tell": 1}, "on_each_pair's_order": {"agree": 15, "disagree": 1, "too_close_to_tell": 5}, "mean_difference": -0.0671, "mean_absolute_difference_as_percent_of_the_mean_size": 28.1, "mean_absolute_difference_in_changes_between_members_as_percent_of_their_mean_size": 78.3}}}]}